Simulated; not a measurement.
{"formula": "SrPu2H8", "space_group": "C2/m", "property": "refractive index and optical absorption", "method": {"name": "r²SCAN by independent particles, moved to HSE06's gap, without excitons, local fields, phonons or spin–orbit coupling", "program": "dft", "known_error": "We have no test on magnets, and in our tests on 54 other crystals with direct gaps over 1.2 eV, it missed the refractive index measured below the gap by 3% on average."}, "notes": ["Spin–orbit coupling, which is left out, splits a partly filled f shell, and may change the gap and this spectrum markedly.", "The onsets share the error of HSE06's gap. We have no test on such magnets, and in our tests on four magnetic dioxides of actinides HSE06 missed the measured gap by 0.3 eV on average.", "Coordinates of k are in the reciprocal axes of the conventional cell.", "The remaining notes are on the crystal's structure and ground state.", "A partly filled 5f shell has several states in r²SCAN, and a calculation can end in one that is up to 0.1 eV per atom above the lowest, with another gap and another ranking of the magnetic orders. An order of the 5f electrons can distort a crystal far more here than it really does: in our tests it strained a cubic one by 3.5%.", "r²SCAN puts the filled 5f levels of plutonium too high and the empty ones too low, so the real gap may be much wider than r²SCAN's.", "With spin–orbit coupling a gap in r²SCAN is usually too narrow, so it needn't be nearer the real one than the gap without.", "r²SCAN can choose the wrong magnetic order, or give one to a crystal that really has none."], "caution": "Some of these results are doubtful; see the notes after them.", "values": {"refractive_index_at_long_wavelengths": 2.38, "electronic_permittivity": 5.65, "refractive_index_at_589_nm": 2.55, "refractive_index_at_589_nm_by_polarisation": {"at 54° from a": 2.45, "along b": 2.57, "at 28° from c": 2.64}, "birefringence_at_long_wavelengths": 0.119, "birefringence_at_589_nm": 0.19, "abbe_number": null, "onset_of_direct_absorption_at_1_per_μm_eV": 2.78, "onset_above_band_gap_eV": 0.26, "onset_of_direct_absorption_at_10_per_μm_eV": 2.8, "direct_absorption_at_589_nm_per_μm": 0, "efficiency_of_an_ideal_solar_cell_0.5_μm_thick_by_direct_absorption_percent": 6.6}, "structure": {"cell": {"a": 12.599, "b": 3.784, "c": 5.584, "beta": 115.35}, "sites": [["Sr", "2a", 0, 0, 0], ["Pu", "4i", 0.3199, 0, 0.3374], ["H", "4i", 0.1566, 0, 0.4331], ["H", "4i", 0.1704, 0, 0.8993], ["H", "4i", 0.3215, 0, 0.7691], ["H", "4i", 0.4958, 0, 0.2957]], "relaxed_in": "r²SCAN", "starting_structure": "a guess, made by putting other elements into a known structure and scaling its cell"}, "ground_state": {"method": "r²SCAN", "program": "dft", "energy_above_hull_meV_per_atom": 8, "magnetic_order": "antiferromagnetic"}, "notes_on_the_results": {"notes": ["Every transition is moved up by 1.84 eV, which makes the least direct gap 2.78 eV, as in HSE06. The band gap in HSE06 is 2.51 eV, and without phonons nothing is absorbed between the two.", "The transition across r²SCAN's least direct gap, at the zone-boundary point k = (0.5, 0.5, −0.5), is forbidden or nearly so: its Kane energy 2|p|²/m is under 0.01 eV. No transition at that point up to 3.0 eV higher has a mean Kane energy of 1 eV. But absorption is strong just above that gap, so the transition across the least direct gap doesn't describe the edge.", "Up to 10 eV, the mean ε₂, smoothed by 0.1 eV, has 5 peaks, of which the lowest in energy and the most prominent are 4.1 at 3.0 eV, 3.6 at 4.4 eV, 5.9 at 5.7 eV and 6.3 at 7.1 eV.", "The mean index rises by 0.2376 from 656 to 486 nm, for an Abbe number of 6.5, which doesn't count, since with phonons the crystal would absorb some of that light across its indirect gap.", "Sunlight (AM1.5G) offers 6.0 mA/cm² above the band gap of 2.51 eV, of which a film 500 nm thick on a mirror, with no reflection at its front, absorbs 3.2 by direct transitions. With only the radiative loss of a perfect absorber with that gap, a film's efficiency would be 6.6%. That is as uncertain as the absorption near the edge.", "The shift exceeds the gap that it corrects, so the strength of the absorption near the edge is uncertain. Where that absorption is strong, the index is uncertain too, even at long wavelengths. In a magnet one shift for all transitions is crude, and those within an ion's own shell, which colour many such crystals, are missing. With Pu, spin–orbit coupling could lower the edge by anything from almost nothing to about 1.2 eV, and no value from this spectrum is corrected for that. If p, d or f levels of Pu form a band edge, spin–orbit coupling mixes them, which can brighten a weak or forbidden transition, though not one that parity forbids. r²SCAN misplaces the f levels of Pu, so the transitions from or to them are unreliable.", "The remaining notes are on the crystal's structure and ground state.", "The crystal's relaxation began in space group Immm with 11 atoms in the primitive cell, and didn't keep that symmetry.", "The ground state's moments on plutonium are the spins alone, without the orbital moments that spin–orbit coupling brings. The real moments on plutonium, and their order, may be quite different, or they may vanish.", "Against the structure on which the magnetic orders were first compared, the lowest one's relaxation strains the crystal by up to 4.5% and shifts atoms by up to 0.28 Å."]}, "run_times": {"this_property": ["HSE06 single point with band energies, 2 runs (11 atoms, 72 k-points, bands at 8 k-points, spin-polarised): 2.1 to 2.6 min each on 16 vCPUs.", "PBEsol+U single point, 2 runs (11 atoms, 36 k-points, spin-polarised): 8 to 13 s each on 4 vCPUs (Intel Xeon).", "PBEsol+U search for the lowest filling of the orbitals (11 atoms, 36 k-points, spin-polarised, light settings): 19 s on 4 vCPUs (Intel Xeon).", "r²SCAN single point with independent-particle optics, 2 runs (11 atoms, 320 k-points, spin-polarised): 49 s (1 k-point for the optics, 44 empty bands) and 5.7 min (58 empty bands, k·p interpolation between the k-points) on 16 vCPUs (Intel Xeon).", "Together these used 3.0 vCPU-hours."]}}